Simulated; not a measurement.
{"formula": "Nb5Ga2Sb", "space_group": "I4/mcm", "property": "orbital make-up of the electronic states", "method": {"name": "r²SCAN, with Löwdin's projections of the states", "program": "our DFT code", "known_error": "In our tests on 61 crystals, our DFT code and VASP agreed within 0.05 eV on a centre and 1 point on a share nine times in ten, but another choice of orbitals often changes a share by 10 to 60% of itself, and typically moves a centre by 0.1 eV, or by 0.3 for an early metal's d and 0.7 for a metal's p."}, "notes": ["Our DFT code projects the states on free atoms' orbitals, made orthogonal by Löwdin's method, and our own script averages over energy, so counts and shares are approximate.", "A shell's centre is the mean energy of the middle 80% of its filled states, over all its element's atoms, and its marks are the means around their 10% and 90% points. Its count includes its share of the bonds, so a formally empty shell has one too.", "Energies are from the Fermi level, and states are counted down to −17 eV. A shell may have gaps between its marks, so its centre is a mean and needn't be a level. Weight in a distant band can pull a mark far out, and the centre too.", "Densities of states are of both spins, and are converged to about 5%, except beside narrow peaks and in dips. Those at the Fermi level are averaged over about 0.1 eV, so beside a steep edge they take in its tail.", "The rest of the states lies in shells that aren't named, such as most elements' outer s, or in no orbital, as between the atoms. Most metals' empty p shells aren't projected on, so their neighbours' counts and shares take in part of that weight.", "These states are calculated without spin–orbit coupling, which would split Sb 5p."], "values": {"filled_shells": {"Nb 4d": {"electrons_per_atom": 4.3, "centre_eV": -2.15, "lower_mark_eV": -5.4, "upper_mark_eV": -0.7}, "Ga 4s": {"electrons_per_atom": 1.0, "centre_eV": -7.26, "lower_mark_eV": -8.8, "upper_mark_eV": -3.6}, "Ga 4p": {"electrons_per_atom": 2.3, "centre_eV": -2.97, "lower_mark_eV": -6.4, "upper_mark_eV": -1.2}, "Sb 5s": {"electrons_per_atom": 1.3, "centre_eV": -10.89, "lower_mark_eV": -11.3, "upper_mark_eV": -8.1}, "Sb 5p": {"electrons_per_atom": 3.3, "centre_eV": -4.34, "lower_mark_eV": -5.5, "upper_mark_eV": -2.4}}, "states_at_the_fermi_level_per_eV_per_atom": 0.21, "mean_states_per_eV_per_atom_in_ranges_from_the_fermi_level": {"−1.5 to 0 eV": 0.74, "−0.3 to 0 eV": 0.21, "0 to 0.3 eV": 0.33, "0 to 1.5 eV": 0.65}, "shares_at_the_fermi_level_percent": {"Nb 4d": 91, "Ga 4p": 4, "Sb 5p": 1, "the rest": 3}, "states_at_the_fermi_level_per_eV_per_atom_of_its_element": {"Nb 4d": 0.31, "Ga 4s": 0.001, "Ga 4p": 0.035, "Sb 5s": 0.002, "Sb 5p": 0.022}}, "structure": {"cell": {"a": 6.801, "c": 12.215}, "sites": [["Nb", "4c", 0, 0, 0], ["Nb", "16l", 0.1632, 0.6632, 0.148], ["Ga", "8h", 0.3681, 0.8681, 0], ["Sb", "4a", 0, 0, 0.25]], "relaxed_in": "r²SCAN", "starting_structure": "a calculated one from the Alexandria database"}, "ground_state": {"method": "r²SCAN", "program": "our DFT code", "energy_above_hull_meV_per_atom": 0, "magnetic_order": "none"}, "notes_on_the_results": {"notes": ["Within 1.5 eV of the Fermi level the density of states, per eV and atom and averaged over about 0.1 eV, is highest (1.45) at the lower end of that range. Within 1.5 eV of the Fermi level it is lowest (0.18) at −0.10 eV."]}, "run_times": {"this_property": ["Our DFT code, r²SCAN single point with density of states (16 atoms, 6×6×6 k-mesh, 11×11×11 k-mesh for the density of states): 31 s on 16 vCPUs (AMD EPYC)."]}}